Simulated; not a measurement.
{"formula": "KScO2", "space_group": "R-3m", "property": "large polarons", "method": {"name": "r²SCAN, by Fröhlich's model and Feynman's solution of it, from the band masses, the Born charges and the vibrations at Γ", "program": "dft", "known_error": "In our tests on six simple semiconductors and halides, the electrons' coupling lay within 20% of the value that follows from measurements in five (listed by Devreese, arXiv:cond-mat/0004497) and was half of it in CuCl (whose measured phonon we took from memory), and holes, edges of d or f bands and compounds of Pb, Bi or Po weren't tested."}, "notes": ["Masses are in electron masses, at the polar phonons' energy from each band edge, and α is the Fröhlich coupling. The model leaves out short-range forces, which can trap a carrier whatever its α.", "Here k is in the reciprocal vectors of the cell that is given.", "The remaining notes are on the crystal's structure and ground state.", "The gap in r²SCAN is typically 20 to 30% too narrow, by our tests."], "structure": {"cell": {"a": 3.213, "c": 18.314}, "sites": [["K", "3a", 0, 0, 0], ["Sc", "3b", 0, 0, 0.5], ["O", "6c", 0, 0, 0.226]], "relaxed_in": "r²SCAN", "starting_structure": "a calculated one from the Materials Project"}, "values": {"electron_frohlich_coupling": 2.7, "electron_polaron_binding_meV": 200, "electron_polaron_mass_m_e": 1.5, "hole_frohlich_coupling": 3.67, "hole_polaron_binding_meV": 272, "hole_polaron_mass_m_e": 4.5, "mean_longitudinal_polar_phonon_meV": 71}, "ground_state": {"method": "r²SCAN", "program": "dft", "energy_above_hull_meV_per_atom": 0, "magnetic_order": "none"}, "notes_on_the_results": {"notes": ["ε∞ is 3.60 and ε₀ is 15.5, and 1/ε∞ − 1/ε₀, as a mean over directions, is 0.210. The longitudinal polar modes that screen most lie between 54 and 76 meV.", "Electrons, at the zone-boundary point k = (0, 0.5, 1): the conductivity mass is 0.82, and α uses ⟨√m⟩² = 0.86. Summed over the polar modes, α is 2.70, and with a mean phonon of 71 meV the length √(ħ/2mω) is 7.9 Å. The polaron is bound by 200 meV, and its mass is 1.5.", "Holes, at Γ: the conductivity mass is 1.5, and α uses ⟨√m⟩² = 1.6, over 2 bands. Summed over the polar modes, α is 3.67, and with a mean phonon of 70 meV the length √(ħ/2mω) is 5.9 Å. The polaron is bound by 272 meV, and its mass is 4.5. With the band's anisotropy, the coupling is taken to add to the polaron's mass as α = 4.39 would in a round band. The bands' mixing, which is left out, would make the polaron heavier. By direction and band, the masses run from about 0.46 to 5.8 or more, so one mass stands for them only roughly. So heavy a carrier, with so short a length, may really be a small polaron, which this model doesn't describe. Another valley at a point near k = (0.25, 0, 0.92), 0.10 eV further from the gap, is left out."]}, "run_times": {"this_property": ["r²SCAN DFPT Γ-point phonons, permittivity and Born charges with their ground state (4 atoms, 196 k-points, further k-points of its own for the field's response): 13 s on 4 vCPUs (AMD EPYC).", "r²SCAN single point with band energies, 5 runs (4 atoms, 196 k-points): from 5 s (bands at 12 k-points) to 7 s (bands at 56 k-points) on 4 vCPUs (AMD EPYC), summing to 29 s.", "Together these used 2.8 vCPU-minutes."]}}